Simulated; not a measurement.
{"formula": "Ba2Sr2Zn", "space_group": "I4/mmm", "property": "relaxed structure and formation energy", "method": {"name": "r²SCAN", "program": "dft", "known_error": "On alloys and other crystals with few anions or none in our tests, it missed measured formation enthalpies by 0.05 eV per atom and volumes by 1.5% on average. Its competing phases and elements may have used any of our builds. Put on one zero, their energies agreed within 0.13 meV per atom in nine of ten, but about one magnetic run in fifty ended in another state."}, "notes": ["A learned potential took the relaxation's first steps, and DFT finished it. No distortion of lower symmetry was looked for, except any that an order of spins or orbitals brings, so the crystal may be unstable against one.", "The hull is built from a list of measured and predicted phases of these elements, in the same method. Most of those were relaxed by a learned potential and then loosely by DFT, which in a few left the potential's cell as it was.", "The states at the Fermi level are averaged over about 0.1 eV.", "The formation energy is relative to bcc Ba, fcc Sr (ferromagnetic in r²SCAN, unlike the real metal; the moments lower that metal by about 8 meV per Sr atom) and hcp Zn.", "Our list of phases has no other structure of this formula, so none was compared.", "r²SCAN can give a metal moments that are too large, or that the real one lacks, and can choose the wrong order."], "caution": "Some of these results are doubtful; see the notes after them.", "structure": {"cell": {"a": 4.188, "c": 28.053}, "sites": [["Ba", "4e", 0, 0, 0.4324], ["Sr", "4e", 0, 0, 0.1932], ["Zn", "2a", 0, 0, 0]], "relaxed_in": "r²SCAN", "before_relaxation": {"source": "a calculated one from the Alexandria database", "space_group": "I4/mmm", "cell": {"a": 4.2, "c": 27.43}, "sites": [["Ba", "4e", 0, 0, 0.4291], ["Sr", "4e", 0, 0, 0.1934], ["Zn", "2a", 0, 0, 0]]}}, "values": {"formation_energy_eV_per_atom": -0.084, "energy_above_hull_meV_per_atom": 7, "cohesive_energy_eV_per_atom": 1.91, "band_gap_eV": 0.0, "states_at_fermi_level_per_eV_per_atom": 0.85, "unenhanced_sommerfeld_coefficient_mJ_per_K2_per_mol_of_atoms": 2.0, "density_g_per_cm3": 3.48, "volume_Å3_per_atom": 49.2, "magnetic_order": "ferromagnetic", "kind_of_order_is_decided_in_this_method": false, "net_moment_μB_per_formula_unit": 0.55, "dimensions_of_bonding": 3, "is_polar": false, "nearest_neighbours_Å": {"Ba–Zn": 3.52, "Sr–Sr": 4.19}, "neighbours": {"Ba": "4 Zn at 3.52 Å, 5 Ba (1 at 3.80 and 4 at 4.19 Å) and 4 Sr at 4.60 Å", "Sr": "8 Sr (4 at 4.19 and 4 at 4.35 Å) and 4 Ba at 4.60 Å [cuboctahedron]", "Zn": "8 Ba at 3.52 Å [cube]"}, "lowest_mixture_of_other_formulas": [{"formula": "Ba2Zn", "space_group": "I4/mmm", "share_of_atoms": 0.566, "formation_energy_eV_per_atom": -0.149, "structure_is_from": "the Materials Project"}, {"formula": "BaSr17", "space_group": "C2/m", "share_of_atoms": 0.411, "formation_energy_eV_per_atom": -0.006, "structure_is_by_analogy": true}, {"formula": "SrZn", "space_group": "Pnma", "share_of_atoms": 0.023, "formation_energy_eV_per_atom": -0.201, "structure_is_from": "the Materials Project"}], "energy_above_that_mixture_meV_per_atom": 7}, "notes_on_the_results": {"notes": ["The relaxed crystal is itself among the listed phases, one from Alexandria.", "The magnetic order is undecided, since no order with opposed spins was tried."]}, "run_times": {"relaxation_and_ground_state": ["The learned potential PET-MAD, first guess at the structure, which DFT may not use (5 atoms): 13 s on 4 vCPUs (AMD EPYC).", "r²SCAN single point, 4 runs (5 atoms): from 13 s to 59 s (both of those: 144 k-points, spin-polarised, light settings) on 4 vCPUs, summing to 1.8 min.", "r²SCAN relaxation, 3 runs (5 atoms): from 11 s (400 k-points, 5 steps) to 20 s (243 k-points, spin-polarised, 6 steps) on 16 vCPUs (AMD EPYC), summing to 45 s.", "r²SCAN single point with band energies (5 atoms, 400 k-points, bands at 106 k-points, spin-polarised): 21 s on 16 vCPUs (AMD EPYC).", "Together these used 26 vCPU-minutes."]}}